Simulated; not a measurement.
{"formula": "MgSi", "space_group": "Pnma", "property": "electric field gradients and quadrupole couplings", "method": {"name": "r²SCAN", "program": "dft", "known_error": "In our tests on 74 crystals, 83 quadrupole couplings of various elements lay typically 10% from the measured ones, and within 25% four times in five, though small ones can be far off."}, "notes": ["The gradients are for atoms at rest. Vzz is the tensor's principal value of largest size. A coupling is the size of eQVzz/h, for the isotope's tabulated quadrupole moment Q (Stone, IAEA, INDC(NDS)-0833, 2021)."], "caution": "Some of these results are doubtful; see the notes after them.", "values": {"sites": {"Mg": {"Vzz_1e21_V_per_m2": -0.72, "asymmetry": 0.37, "Vzz_axis": "towards a neighbouring Si", "isotope": "25Mg", "quadrupole_coupling_size_MHz": 3.45, "highest_NQR_line_MHz": 1.01}, "Si": {"Vzz_1e21_V_per_m2": -1.28, "asymmetry": 0.74}}}, "structure": {"cell": {"a": 8.037, "b": 3.606, "c": 5.207}, "sites": [["Mg", "4c", 0.1653, 0.25, 0.1102], ["Si", "4c", 0.0597, 0.25, 0.616]], "relaxed_in": "r²SCAN", "starting_structure": "a guess, made by putting other elements into another crystal's structure, and relaxing or resizing it with learned potentials"}, "ground_state": {"method": "r²SCAN", "program": "dft", "energy_above_hull_meV_per_atom": 116, "magnetic_order": "none"}, "notes_on_the_results": {"notes": ["At Si, a coarser mesh of k-points may change the gradient by up to a quarter, or by 0.04 × 10²¹ V/m² where it is small.", "The remaining notes are on the crystal's structure and ground state.", "Learned potentials relaxed some other structures of this formula and put them higher, and DFT didn't calculate them, so one may still be lower."]}, "run_times": {"this_property": ["r²SCAN single point with electric field gradients, 2 runs (8 atoms): 6 s (1,248 k-points) and 12 s (2,464 k-points) on 16 vCPUs (AMD EPYC)."]}}